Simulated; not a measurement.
{"formula": "Ti4Ni3Pt2", "space_group": "C2/m", "property": "magnetic ground state among collinear orders", "method": {"name": "r²SCAN", "program": "dft", "known_error": "On metals with no moment on V to Ni or in an f shell in our tests, it told rightly whether a magnet has a net moment or is an antiferromagnet in 4 of 7, gave moments to 7 of 18 that have no magnetic order, and made weak magnets' moments several times too large. Its competing phases and elements may have used any of our builds. Put on one zero, their energies agreed within 0.13 meV per atom in nine of ten, but about one magnetic run in fifty ended in another state."}, "notes": ["The moments are spins alone, and a site's is that within a sphere whose radius is about 0.4 of its atom's shortest bond.", "A label such as Ti1 counts that element's sites, in the structure's order.", "The values with spin–orbit coupling rest on a further run, with no atom moved and the spins started along c. All the others leave it out.", "r²SCAN can give a metal moments that are too large, or that the real one lacks, and can choose the wrong order."], "caution": "Some of these results are doubtful; see the notes after them.", "values": {"magnetic_order": "antiferromagnetic", "kind_of_order_is_decided_in_this_method": true, "net_moment_μB_per_formula_unit": 0.0, "site_moments_μB": {"Ti1": [0.14, -0.14], "Ti2": [0.53, -0.53]}, "with_spin_orbit": {"sizes_of_spin_moments_μB": {"Ti": {"from": 0.14, "to": 0.52}}}, "without_it_on_the_same_k_points": {"sizes_of_spin_moments_μB": {"Ti": {"from": 0.14, "to": 0.53}}}, "list_of_orders": [{"order": "spins opposed in none of the Ti1–Ti1 pairs at 2.72 Å, none of the Ti2–Ti2 pairs at 2.73 Å, all of the Ti1–Ti2 pairs at 3.68 Å, all of the Ti2–Ti2 pairs at 3.68 Å and none at 6.10 Å", "energy_meV_per_magnetic_atom": -5.6}, {"order": "spins opposed in none of the Ti2–Ti2 pairs at 2.73 Å, all at 3.68 Å and all at 6.10 Å", "energy_meV_per_magnetic_atom": -4.1}, {"order": "parallel spins", "energy_meV_per_magnetic_atom": 0}, {"order": "spins opposed in all of the Ti1–Ti1 pairs at 2.72 Å, all of the Ti2–Ti2 pairs at 2.73 Å, none of the Ti1–Ti2 pairs at 3.68 Å, all of the Ti2–Ti2 pairs at 3.68 Å and all at 6.10 Å (0.2 μB on Ti)", "energy_meV_per_magnetic_atom": 26}]}, "structure": {"cell": {"a": 8.407, "b": 3.805, "c": 8.186, "beta": 107.6}, "sites": [["Ti", "4i", 0.0266, 0, 0.3442], ["Ti", "4i", 0.3382, 0, 0.1087], ["Ni", "2a", 0, 0, 0], ["Ni", "4i", 0.342, 0, 0.4469], ["Pt", "4i", 0.3221, 0, 0.7744]], "relaxed_in": "r²SCAN", "starting_structure": "a calculated one from the Alexandria database"}, "ground_state": {"method": "r²SCAN", "program": "dft", "energy_above_hull_meV_per_atom": 95}, "notes_on_the_results": {"notes": ["By their coarse meshes of k-points, the list's energies can be several meV off.", "Spins are parallel out to 2.72 Å, and opposed in all of the Ti2–Ti2 pairs at 3.67 Å and in none at 3.80 Å.", "This is the lowest state found from 27 collinear starts. The list's distances and energies, per magnetic atom, are from rougher runs with fewer k-points, on the structure relaxed from parallel spins. The order that ends lowest has none of Ti2–Ti2 at 2.73 Å, all at 3.68 Å and none at 6.10 Å opposed. With the two compared states relaxed and with the full k-points, this state lies 6.9 meV per magnetic atom below parallel spins. The list leaves out further states, from +4.9 up. The atoms that count as magnetic here are half of the Ti."]}}